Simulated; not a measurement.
{"formula": "RbKAgCl3", "space_group": "P2_1/m", "property": "orbital make-up of the electronic states", "method": {"name": "r²SCAN+rVV10, with Löwdin's projections of the states", "program": "our DFT code", "known_error": "In our tests on 61 crystals, our DFT code and VASP agreed within 0.05 eV on a centre and 1 point on a share nine times in ten, but another choice of orbitals often changes a share by 10 to 60% of itself, and typically moves a centre by 0.1 eV, or by 0.3 for an early metal's d and 0.7 for a metal's p."}, "notes": ["Our DFT code projects the states on free atoms' orbitals, made orthogonal by Löwdin's method, and our own script averages over energy, so counts and shares are approximate.", "A shell's centre is the mean energy of the middle 80% of its filled states, over all its element's atoms, and its marks are the means around their 10% and 90% points. Its count includes its share of the bonds, so a formally empty shell has one too.", "Energies are from the valence-band top, and states are counted down to −12 eV, or −17 for Rb 4p, K 3p and Cl 3p. A shell may have gaps between its marks, so its centre is a mean and needn't be a level. Weight in a distant band can pull a mark far out, and the centre too.", "The shares of the highest filled and the lowest empty state are means over any states that are degenerate with them. Those within 0.3 eV can differ, since a flatter band nearby can outweigh that state.", "These states are calculated without spin–orbit coupling, which would split Rb 4p.", "The remaining notes are on the crystal's structure and ground state.", "r²SCAN+rVV10 puts Cu's and Ag's filled d levels too high, so such a compound's gap is typically 1 to 2 eV too narrow, and can close."], "caution": "Some of these results are doubtful; see the notes after them.", "structure": {"cell": {"a": 9.231, "b": 4.307, "c": 9.567, "beta": 102.41}, "sites": [["Rb", "2e", 0.1857, 0.25, 0.2131], ["K", "2e", 0.6541, 0.25, 0.1576], ["Ag", "2e", 0.0898, 0.25, 0.587], ["Cl", "2e", 0.0985, 0.25, 0.8529], ["Cl", "2e", 0.5738, 0.25, 0.832], ["Cl", "2e", 0.7913, 0.25, 0.4958]], "relaxed_in": "r²SCAN+rVV10", "starting_structure": "a calculated one from the Alexandria database"}, "values": {"filled_shells": {"Rb 4p": {"electrons_per_atom": 6.0, "centre_eV": -8.89, "lower_mark_eV": -9.0, "upper_mark_eV": -8.8}, "K 3p": {"electrons_per_atom": 6.0, "centre_eV": -11.33, "lower_mark_eV": -11.4, "upper_mark_eV": -11.2}, "Ag 4d": {"electrons_per_atom": 9.9, "centre_eV": -1.92, "lower_mark_eV": -3.4, "upper_mark_eV": -0.4}, "Cl 3p": {"electrons_per_atom": 5.7, "centre_eV": -1.37, "lower_mark_eV": -3.3, "upper_mark_eV": -0.4}}, "shares_within_0.3_eV_of_the_valence_band_top_percent": {"Cl 3p": 56, "Ag 4d": 43, "the rest": 2}, "shares_within_0.3_eV_of_the_conduction_band_bottom_percent": {"Cl 3p": 21, "the rest": 79}, "shares_of_the_highest_filled_state_percent": {"Cl 3p": 54, "Ag 4d": 45, "the rest": 1}, "shares_of_the_lowest_empty_state_percent": {"Cl 3p": 17, "the rest": 83}}, "ground_state": {"method": "r²SCAN+rVV10", "program": "our DFT code", "energy_above_hull_meV_per_atom": 47, "magnetic_order": "none"}, "notes_on_the_results": {"notes": ["The highest energy at which Rb 4p holds most of the states is −8.79 eV, and the next band begins 5.00 eV above that. The highest energy at which K 3p holds most of the states is −11.19 eV, and the next band begins 2.20 eV above that.", "The rest of the states lies in shells that aren't named, such as most elements' outer s, or in no orbital, as between the atoms. At the conduction-band bottom it is so large that the named shells are a poor description. Most metals' empty p shells aren't projected on, so their neighbours' counts and shares take in part of that weight."]}, "run_times": {"this_property": ["Our DFT code, r²SCAN+rVV10 single point with density of states (12 atoms, 54 k-points, 468-point k-mesh for the density of states): 38 s on 16 vCPUs (Intel Xeon)."]}}